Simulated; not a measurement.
{"formula": "Li2HPO3·H2O", "space_group": "P2_1/c", "property": "point defect", "of": {"defect": "Cu on Li's site", "site": ["Li", "4e", 0.3047, 0.6686, 0.9461]}, "method": {"name": "r²SCAN+rVV10 supercell at one k-point, searched from several starting structures in PBEsol, corrected for its size, and set against HSE06's band edges", "program": "VASP 6.6.1, with our DFT code for the band edges and the permittivity, and pydefect 0.10.1 for the correction"}, "notes": ["Charges from +2 to −4 were calculated, in a supercell of 160 atoms whose images lie 10.0 Å apart. There, at one mean-value k-point, away from Γ, VASP relaxed 28 defect structures with PBEsol, and then, with r²SCAN+rVV10, the best at each charge that the defect held. A relaxation stops, often at its first step in the second functional, once it is predicted to gain under 4 meV more in the first or 8 meV in the second, and that gain is counted. One that runs out of steps may have up to 50 meV left. The size correction (after Kumagai and Oba) uses a static permittivity of 4.0 to 5.9 by axis. Of three sites it is on the one that is lowest at a charge of 0, by 0.01 and 0.02 eV in PBEsol. Its other charges were started only there, and on another site its levels may differ. Of the four sites that Li has, only three were calculated.", "An electron that might trap itself beside it wasn't sought. Only the nearest neighbours are listed, so longer bonds may be left out.", "The remaining notes are on the crystal's structure and ground state.", "The gap in r²SCAN+rVV10 is typically 20 to 30% too narrow, by our tests."], "caution": "Some of these results are doubtful; see the notes after them.", "values": {"stable_charges": null, "transition_levels": null, "formation_energy_with_fermi_level_at_valence_band_top_eV": null, "formation_energy_with_fermi_level_in_mid_gap_eV": null}, "structure": {"cell": {"a": 4.985, "b": 8.975, "c": 16.646, "beta": 93.41}, "sites": [["Li", "4e", 0.1771, 0.1478, 0.0468], ["Li", "4e", 0.1887, 0.6796, 0.6114], ["Li", "4e", 0.3047, 0.6686, 0.9461], ["Li", "4e", 0.3069, 0.1569, 0.4399], ["H", "4e", 0.0755, 0.7358, 0.2511], ["H", "4e", 0.2271, 0.0111, 0.8078], ["H", "4e", 0.2271, 0.0632, 0.288], ["H", "4e", 0.3062, 0.0225, 0.6818], ["H", "4e", 0.2884, 0.0802, 0.1984], ["H", "4e", 0.3886, 0.7341, 0.2426], ["P", "4e", 0.2002, 0.0113, 0.602], ["P", "4e", 0.3023, 0.0019, 0.8905], ["O", "4e", 0.1054, 0.5066, 0.8952], ["O", "4e", 0.18, 0.6394, 0.4222], ["O", "4e", 0.185, 0.1425, 0.9276], ["O", "4e", 0.2238, 0.7112, 0.7281], ["O", "4e", 0.2623, 0.1378, 0.2473], ["O", "4e", 0.3021, 0.1481, 0.5581], ["O", "4e", 0.3106, 0.6331, 0.0671], ["O", "4e", 0.3907, 0.0002, 0.1028]], "relaxed_in": "r²SCAN+rVV10", "starting_structure": "a calculated one from the Materials Project"}, "ground_state": {"method": "r²SCAN+rVV10", "program": "our DFT code", "energy_above_hull_meV_per_atom": 18, "magnetic_order": "none"}, "notes_on_the_results": {"notes": ["The band edges are HSE06's, by our DFT code, 7.9 eV apart. Aligned by the mean electrostatic potential, HSE06's valence-band top lies 0.72 eV below r²SCAN+rVV10's, and its conduction-band bottom 0.39 eV above r²SCAN+rVV10's, whose gap is 6.81 eV with the supercell's settings. Unless it is said below, a deep level stays put while those edges move, so its depth changes by that edge's shift.", "The defect's levels aren't settled, since at a charge of +2 and +1 a run didn't finish or didn't settle, and at a charge of −4 the whole cell rearranged.", "The study goes on without counting those runs of the defect, so none of the numbers below is settled. That leaves no calculated state at a charge of −4, though one there may be stable. It may lie far lower, so any formation energy below may be far too high, and any charge beyond those that were calculated is a guess. As the Fermi level rises through the gap, the defect's charge goes from +1 to 0, then −2. (+1/0) lies 2.40 eV above the valence-band top and 5.51 eV below the conduction-band bottom. (0/−2) lies 5.38 eV above the valence-band top and 2.53 eV below the conduction-band bottom. It takes more than one electron at once (negative U), and there the charge −1 lies 0.88 eV higher.", "At a charge of 0, it has 3 O at 1.98 to 2.02 Å, where Li had 4 O at 1.87 to 2.04 Å (of which 1 O is now 2.49 Å away), and lies 0.3 Å off the site. At a charge of +1, with one unpaired electron and 73% of the atoms' spin on one Cu, it has 4 O at 1.88 to 2.02 Å, where Li had 4 O at 1.87 to 2.04 Å. At a charge of −2, it has 1 H at 1.50 Å and 1 O at 1.96 Å, where Li had 4 O at 1.87 to 2.04 Å (of which 3 O are now 2.20 to 3.59 Å away), and lies 1.2 Å off the site, and 2 H atoms have moved 1.7 to 1.9 Å towards the defect's site.", "Formation energy, not settled: 1.30 eV with the Fermi level in mid-gap (−1.10 eV at the valence-band top and −3.76 eV at the conduction-band bottom), with chemical potentials, counted from the elements at 0 K, of 0.00 eV for Cu and −2.54 eV for Li, in equilibrium with elemental Cu, solid Li₃PO₄ from the Materials Project and solid LiH₂PO₄ from the Materials Project. By these energies the crystal can't form from H₂ and O₂ at 1000 K and 1 bar (−0.71 eV for H and −1.10 eV for O), so, of the growths that its competing phases allow, the one that needs the least of those gases is taken, whether or not it is the best. Where the energy is below zero, the defect would form until it had moved the Fermi level. These energies put the crystal 17 meV per atom above its competing phases of other formulas, which is within the functional's error, so it is taken as level with them, which narrows the chemical potentials' range or fixes them.", "At a charge of +1 the defect can capture an electron from the conduction-band bottom, which frees 5.51 eV. Its luminescence isn't settled, since its levels aren't, so these numbers are only for information. The atoms then move, by 4.9 amu^½ Å in mass-weighted distance, and give 1.14 eV to phonons, so the emission peaks at 4.37 eV. Of that relaxation, 0.32 eV is the correction for the cell's size, mostly for the ions' polarisation beyond it. The motion and its forces are only those within the cell. By the forces that set off that motion, the phonons' mean energy is 92 meV, and so the Huang–Rhys factor is 12. That makes the band 0.76 eV wide at half its height in the cold, and 0.78 eV at 300 K. The two states' parabolas cross 4.2 eV up, which is the classical barrier to capture without light. Any error in HSE06's gap passes into these energies.", "At a charge of +2, +1 and −4 at least one starting structure didn't settle, or rearranged the whole cell, and is left out. Where Cu has a partly filled d or f shell, its levels are less sure, since r²SCAN misplaces such a shell.", "These further numbers aren't settled. A state at a charge of −4 isn't counted, since the whole cell rearranged. If it is counted, then by r²SCAN+rVV10's own states, at +2, +1, 0, −1, −2, −3 and −4, (−2/−4) lies 1.67 eV below the conduction-band bottom."], "on_the_method": {"known_error": "This sort of defect wasn't checked systematically, but donors' levels deeper than 0.1 eV were 0.4 eV from measured ones on average, and anion vacancies' 0.6 eV; formation energies were 0.5 eV off for Schottky and Frenkel pairs, nearly all in halides, and a like calculation of neutral oxygen vacancies was 0.8 eV off."}}, "run_times": {"this_property": ["Our DFT code, r²SCAN single point, 2 runs (80 atoms): 9 s (16 k-points) and 26 s (60 k-points) on 16 vCPUs (AMD EPYC).", "Our DFT code, r²SCAN single point with band energies, 3 runs (80 atoms): from 11 s (16 k-points, bands at 5 k-points) to 33 s (16 k-points, bands at 44 k-points) on 16 vCPUs (AMD EPYC), summing to 57 s.", "Our DFT code, HSE06 single point with band energies (80 atoms, 8 k-points, bands at 2 k-points): 3.5 min on 32 vCPUs (AMD EPYC).", "Our DFT code, r²SCAN DFPT Γ-point phonons, permittivity and Born charges with their ground state (80 atoms, 16 k-points, further k-points of its own for the field's response): 4.7 min on 16 vCPUs (AMD EPYC).", "pydefect, finite-size charge corrections, 33 runs: 2 to 5 s each on 4 vCPUs, summing to 95 s.", "Its runs, timed or not, include those on the perfect crystal, and any on an element, but not those behind its hull of competing phases."]}}